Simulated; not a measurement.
{"formula": "TeO2", "space_group": "C2/c", "property": "Seebeck coefficient against doping and temperature", "of": {"carriers": "holes"}, "method": {"name": "Boltzmann equation at a constant relaxation time, on r²SCAN's bands with spin–orbit coupling and without rVV10", "program": "The DFT code and BoltzTraP2 26.3.1"}, "notes": ["BoltzTraP2 interpolated the bands from 471 k-points that symmetry leaves distinct, and misses further points near the edges by about 1 meV.", "Each mass is that of one parabolic band with as many holes and the same conductivity or Seebeck coefficient.", "The values without an axis are for grains of all orientations side by side. In so low a symmetry the axes are the conductivity's principal ones, which are found anew at each doping and temperature.", "While one sign of carrier conducts, the coefficient depends on how the relaxation time changes with energy, and not on its length. The second set of values has scattering in proportion to the density of states, which in doped crystals missed measurements by more, nearly always falling short, and sometimes had the wrong sign.", "Doping only moves the Fermi level in the static crystal's bands, which is crude at 10²¹ per cm³. Phonon drag and polarons are left out, and whether the crystal can be so doped or so heated isn't calculated.", "The remaining notes are on the crystal's structure and ground state.", "The gap in r²SCAN+rVV10 is typically 20 to 30% too narrow, by our tests."], "caution": "Some of these results are doubtful; see the notes after them.", "structure": {"cell": {"a": 7.236, "b": 4.925, "c": 5.256, "beta": 101}, "sites": [["Te", "4e", 0, 0.1785, 0.25], ["O", "8f", 0.1559, 0.0791, 0.6155]], "relaxed_in": "r²SCAN+rVV10", "starting_structure": "a calculated one from the Alexandria database"}, "values": {"net_doping_per_cm3": [1e+18, 1e+19, 1e+20, 1e+21], "seebeck_coefficient_microvolt_per_K": {"300 K": [530, 333, 153, 46], "600 K": [627, 429, 238, 91], "900 K": [688, 490, 296, 131]}, "seebeck_coefficient_with_scattering_by_density_of_states_microvolt_per_K": {"300 K": [473, 279, 108, 17], "600 K": [565, 368, 179, 39], "900 K": [619, 421, 228, 65]}, "seebeck_coefficient_by_axis_microvolt_per_K": {"best conducting": {"300 K": [531, 335, 155, 47], "600 K": [629, 431, 240, 92], "900 K": [690, 492, 297, 131]}, "second": {"300 K": [523, 327, 146, 40], "600 K": [615, 418, 227, 83], "900 K": [677, 479, 285, 127]}, "third": {"300 K": [531, 335, 155, 49], "600 K": [631, 433, 242, 96], "900 K": [693, 495, 301, 136]}}, "conductivity_over_relaxation_time_1e18_per_ohm_m_s": {"300 K": [0.026, 0.26, 2.5, 21], "600 K": [0.024, 0.24, 2.4, 20], "900 K": [0.022, 0.22, 2.2, 19]}, "conductivity_over_relaxation_time_by_axis_1e18_per_ohm_m_s": {"best conducting": {"300 K": [0.054, 0.53, 5.2, 44], "600 K": [0.05, 0.5, 4.9, 43], "900 K": [0.046, 0.46, 4.5, 40]}, "second": {"300 K": [0.015, 0.15, 1.4, 9.9], "600 K": [0.013, 0.13, 1.3, 9.5], "900 K": [0.011, 0.11, 1.1, 8.9]}, "third": {"300 K": [0.01, 0.1, 0.98, 8.6], "600 K": [0.0095, 0.095, 0.93, 8.3], "900 K": [0.0088, 0.088, 0.87, 7.9]}}, "fermi_level_below_the_valence_band_top_eV": {"300 K": [-0.09, -0.03, 0.05, 0.23], "600 K": [-0.25, -0.13, 0.01, 0.22], "900 K": [-0.42, -0.24, -0.06, 0.19]}, "conductivity_mass_in_electron_masses": {"300 K": [1.1, 1.1, 1.1, 1.3], "600 K": [1.2, 1.2, 1.2, 1.4], "900 K": [1.3, 1.3, 1.3, 1.5]}, "seebeck_mass_in_electron_masses": {"300 K": [1.3, 1.3, 1.4, 1.6], "600 K": [1.4, 1.4, 1.4, 1.6], "900 K": [1.5, 1.5, 1.5, 1.7]}, "highest_power_factor_over_relaxation_time_1e10_W_per_m_K2_s": {"300 K": 6.0, "600 K": 17, "900 K": 33}, "doping_at_that_power_factor_per_cm3": {"300 K": 1e+20, "600 K": 5e+20, "900 K": 1e+21}, "seebeck_coefficient_at_that_power_factor_microvolt_per_K": {"300 K": 128, "600 K": 126, "900 K": 131}, "gap_of_these_bands_eV": 2.99}, "ground_state": {"method": "r²SCAN+rVV10", "program": "dft", "energy_above_hull_meV_per_atom": 11, "magnetic_order": "none"}, "notes_on_the_results": {"notes": ["The bands have a gap of 2.99 eV, against a gap of 3.05 eV without spin–orbit coupling.", "Within 0.3 eV of their top, the valence bands have maxima at Γ (one valley).", "The highest power factor is sought among the dopings of 10¹⁷ to 10²¹ per cm³ that give the coefficient the carriers' own sign, and leave the Fermi level within 0.5 eV of the gap. At 900 K it is still rising at one of those limits.", "The remaining notes are on the crystal's structure and ground state.", "The crystal lies 11 meV per atom above another structure of this formula, a measured one (COD 1530871) in space group P4_32_12, whose strongest bonds, judged by their lengths, form a three-dimensional network."], "on_the_method": {"known_error": "In our only tests with gaps over 1 eV in r²SCAN, on three oxides and TiCoSb, whose gaps reach 2.2 eV, it fell short of all 14 measured coefficients, typically by a third."}}, "run_times": {"this_property": ["r²SCAN single point, 2 runs (6 atoms): 4 s (128 k-points) and 5 s (400 k-points) on 4 vCPUs (AMD EPYC).", "r²SCAN single point with band energies, 3 runs (6 atoms, 128 k-points): from 5 s (bands at 58 k-points) to 10 s (bands at 180 k-points) on 4 vCPUs (AMD EPYC), summing to 20 s.", "r²SCAN+SOC single point with band energies, 3 runs (6 atoms, 128 k-points): from 6 s (bands at 116 k-points) to 11 s (bands at 139 k-points) on 16 vCPUs (AMD EPYC), summing to 27 s.", "BoltzTraP2, band interpolation and Boltzmann transport (6 atoms, 4 bands, 471 irreducible k-points): 5 s on 4 vCPUs (AMD EPYC).", "BoltzTraP2, band interpolation and search for valleys (6 atoms, 4 bands, 471 irreducible k-points): 4 s on 4 vCPUs (AMD EPYC).", "Together these used 9.7 vCPU-minutes."]}}